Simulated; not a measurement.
{"formula": "TaPd7Pt4", "space_group": "P-1", "property": "Bader charges", "method": {"name": "r²SCAN, with Bader's analysis of the density", "program": "our DFT code", "known_error": "In our tests on over 100 crystals, our DFT code's and VASP's mean charges of an element differed by 0.01 e in the median, and by about 0.3 e at most, in perchlorates, where our DFT code's match a calculation with all the electrons."}, "notes": ["Sites are numbered by element in the order of the structure's list, and are given only where an element's atoms differ by 0.05 e or more.", "A Bader charge is not an oxidation state: in a salt it's usually smaller, and in an alloy it also counts how the atoms share the space.", "Our own script averages the atoms' charges, and gives any maximum of the density on a bond between two like atoms of a non-metal or metalloid to those atoms.", "Electrons between the atoms, as in an electride, count as an atom's unless the density has a maximum there.", "The values leave out spin–orbit coupling."], "values": {"mean_charges_e": {"Ta": 1.78, "Pd": -0.07, "Pt": -0.31}, "charges_of_unlike_sites_e": {"Pd1": -0.19, "Pd2": -0.06, "Pd3": 0.06, "Pd4": -0.16}, "mean_basin_volumes_Å3": {"Ta": 12.1, "Pd": 14.7, "Pt": 16.7}}, "structure": {"cell": {"a": 4.793, "b": 5.569, "c": 7.367, "alpha": 67.7, "beta": 89.96, "gamma": 90.09}, "sites": [["Ta", "1a", 0, 0, 0], ["Pd", "1c", 0, 0.5, 0], ["Pd", "2i", 0.1672, 0.0852, 0.3285], ["Pd", "2i", 0.3353, 0.6666, 0.6656], ["Pd", "2i", 0.4995, 0.7516, 0.9995], ["Pt", "2i", 0.164, 0.5904, 0.3272], ["Pt", "2i", 0.328, 0.1637, 0.6754]], "relaxed_in": "r²SCAN", "starting_structure": "a calculated one from the Alexandria database"}, "ground_state": {"method": "r²SCAN", "program": "our DFT code", "energy_above_hull_meV_per_atom": 37, "magnetic_order": "none"}, "run_times": {"this_property": ["Our DFT code, r²SCAN single point with Bader charges (12 atoms, 576 k-points): 47 s on 16 vCPUs (Intel Xeon)."]}}